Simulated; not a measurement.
{"formula": "RbMnICl6", "space_group": "Cm", "property": "band gap", "method": {"name": "HSE06, without phonons or spin–orbit coupling, but for the values that name the coupling", "program": "dft", "known_error": "In our tests on 44 magnetic insulators of 3d metals, HSE06 missed the measured gap, mostly an edge of absorption, by 0.7 eV on average, and was usually too wide."}, "notes": ["HSE06 can hold up moments and open a false gap in a compound that is really a metal, as many with one d electron or a mixed valence are.", "That is with the moments along c, and is only an estimate, since a magnet's band edges may be other states in the two methods.", "Coordinates of k are in the reciprocal axes of the conventional cell.", "The remaining notes are on the crystal's structure and ground state.", "r²SCAN+U+rVV10 can choose the wrong magnetic order, or give one to a crystal that really has none."], "caution": "The crystal's structure or ground state is in some doubt; see the notes after the results.", "values": {"band_gap_eV": 1.25, "gap_type": "direct", "valence_top_at": "zone-boundary point k = (1, 0, 0)", "conduction_bottom_at": "zone-boundary point k = (1, 0, 0)", "least_direct_gap_eV": 1.25, "band_gap_with_spin_orbit_eV": 1.15, "sizes_of_the_largest_moments_within_atomic_spheres_μB": {"Mn": 3.2}}, "structure": {"cell": {"a": 10.636, "b": 7.675, "c": 8.126, "beta": 127.4}, "sites": [["Rb", "2a", 0, 0, 0], ["Mn", "2a", 0.4912, 0, 0.5994], ["I", "2a", 0.4913, 0, 0.0981], ["Cl", "2a", 0.3275, 0, 0.7056], ["Cl", "2a", 0.655, 0, 0.4936], ["Cl", "4b", 0.1508, 0.2924, 0.8389], ["Cl", "4b", 0.3368, 0.2091, 0.3655]], "relaxed_in": "r²SCAN+U+rVV10 (U = 1.7 eV on Mn)", "starting_structure": "a calculated one from the Alexandria database"}, "ground_state": {"method": "r²SCAN+U+rVV10", "program": "dft", "energy_above_hull_meV_per_atom": 129, "band_gap_eV": 0.53, "band_gap_with_spin_orbit_eV": 0.43, "magnetic_order": "ferromagnetic"}, "notes_on_the_results": {"notes": ["Both edges belong to the majority spin.", "The gap with spin–orbit coupling is HSE06's, less the 0.10 eV that the coupling takes from the gap in r²SCAN+U+rVV10 on this structure.", "The remaining notes are on the crystal's structure and ground state.", "The crystal's relaxation moved far from the starting structure.", "The crystal's relaxation began in space group P1 with 9 atoms in the primitive cell, and ended within 0.03 Å of the higher symmetry of space group Cm."]}, "run_times": {"this_property": ["HSE06 single point with band energies (9 atoms, 36 k-points, bands at 9 k-points, spin-polarised): 52 s on 16 vCPUs (Intel Xeon)."]}}